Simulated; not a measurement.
{"formula": "SrYAlSe4", "space_group": "P2_1/m", "property": "refractive index and optical absorption", "method": {"name": "r²SCAN+rVV10 by independent particles, moved to HSE06's gap, without excitons, local fields, phonons or spin–orbit coupling", "program": "dft", "known_error": "In our tests on 54 crystals with direct gaps over 1.2 eV, it missed the refractive index measured below the gap by 3% on average, while Abbe numbers were about a quarter too high, and absorption near the edge was often only half the measured."}, "notes": ["The onsets share the error of HSE06's gap. In our tests on 150 semiconductors to which it gave 1 to 4 eV, HSE06 missed the measured gap by 0.3 eV on average, and was up to about 1 eV too narrow in ionic ones.", "Coordinates of k are in the reciprocal axes of the conventional cell.", "The remaining notes are on the crystal's structure and ground state.", "The gap in r²SCAN+rVV10 is typically 20 to 30% too narrow, by our tests."], "structure": {"cell": {"a": 6.749, "b": 6.919, "c": 8.263, "beta": 107.14}, "sites": [["Sr", "2e", 0.2408, 0.25, 0.0582], ["Y", "2e", 0.2262, 0.25, 0.5558], ["Al", "2e", 0.7627, 0.25, 0.681], ["Se", "2e", 0.553, 0.25, 0.401], ["Se", "2e", 0.5646, 0.25, 0.87], ["Se", "4f", 0.0067, 0.5068, 0.7316]], "relaxed_in": "r²SCAN+rVV10", "starting_structure": "a calculated one from the Alexandria database"}, "values": {"refractive_index_at_long_wavelengths": 2.43, "electronic_permittivity": 5.89, "refractive_index_at_589_nm": 2.58, "refractive_index_at_589_nm_by_polarisation": {"at 44° from c": 2.56, "along b": 2.56, "at 27° from a": 2.6}, "birefringence_at_long_wavelengths": 0.053, "birefringence_at_589_nm": 0.044, "abbe_number": null, "onset_of_direct_absorption_at_1_per_μm_eV": 3.13, "onset_above_band_gap_eV": 1.09, "onset_of_direct_absorption_at_10_per_μm_eV": 3.72, "direct_absorption_at_589_nm_per_μm": 0, "efficiency_of_an_ideal_solar_cell_0.5_μm_thick_by_direct_absorption_percent": 3.3}, "ground_state": {"method": "r²SCAN+rVV10", "program": "dft", "energy_above_hull_meV_per_atom": 72, "magnetic_order": "none"}, "notes_on_the_results": {"notes": ["Every transition is moved up by 0.43 eV, which makes the least direct gap 2.32 eV, as in HSE06. The band gap in HSE06 is 2.04 eV, and without phonons nothing is absorbed between the two.", "The transition across r²SCAN+rVV10's least direct gap, at the zone-boundary point k = (0.5, 0, 0), is forbidden or nearly so: its Kane energy 2|p|²/m is under 0.01 eV. The first transition at that point whose mean Kane energy is 1 eV or more lies 1.31 eV higher.", "Direct absorption that is under 1 per μm, but can still matter in a thick piece, begins at the least direct gap of 2.32 eV.", "Some polarisation reaches 1 per μm at 2.92 eV, and at 3.44 eV all of them do, a spread of 0.52 eV. The first polarisation lies along b and the last nearly perpendicular to the bc plane, 90° apart.", "Up to 9 eV, the mean ε₂, smoothed by 0.1 eV, has a peak of 10 at 6.2 eV.", "The mean index rises by 0.1276 from 656 to 486 nm, for an Abbe number of 12.4, which doesn't count, since the crystal absorbs at or near those wavelengths.", "Sunlight (AM1.5G) offers 13.7 mA/cm² above the band gap of 2.04 eV, of which a film 500 nm thick on a mirror, with no reflection at its front, absorbs 2.1 by direct transitions. With only the radiative loss of a perfect absorber with that gap, a film's efficiency would be 3.3%."]}, "run_times": {"this_property": ["HSE06 single point with band energies (14 atoms, 24 k-points, bands at 3 k-points): 24 s on 16 vCPUs (AMD EPYC).", "r²SCAN+rVV10 single point with independent-particle optics (14 atoms, 48 k-points, 24-point k-mesh for the optics, 175 bands, k·p interpolation between the k-points): 1.9 min on 4 vCPUs (AMD EPYC).", "r²SCAN+rVV10 single point with independent-particle optics (14 atoms, 48 k-points, 1 k-point for the optics, 46 empty bands): 43 s on 4 vCPUs (AMD EPYC).", "Together these used 17 vCPU-minutes."]}}